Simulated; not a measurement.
{"formula": "TaGa2Al", "space_group": "I-4m2", "property": "phonon-limited electrical resistivity", "method": {"name": "Harmonic phonons and their coupling to the electrons by linear response in r²SCAN, without spin–orbit coupling, and then the Boltzmann equation, whose result our own script scales to the converged plasma energy", "program": "dft", "known_error": "In our tests it gave 0.35 to 1.6 times the measured resistivities of 37 compounds, and typically 0.85 times."}, "notes": ["Ga and Al are ordered here on sites with like surroundings, over which a real sample may mix them at random. The resistivity is the ordered model's. Scattering by disorder is left out, and can far outweigh the phonons', so the disordered alloy's may be many times higher.", "The mesh of phonons stands for a supercell 11 Å wide. The electrons' smearing of 0.4 eV, with which the phonons were calculated, can hide a weak charge-density wave. For the sums over the Fermi surface, the phonons and their coupling were interpolated onto a much denser mesh.", "The resistivity that is given without an axis is the inverse of the conductivity's mean over directions, the mean free path is a mean too, and the plasma energy a root mean square.", "Spin–orbit coupling is left out, which may matter with Ta.", "In our tests on 20 superconductors, λ in r²SCAN was typically 1.5 times the value inferred from experiment."], "caution": "Some of these results are doubtful; see the notes after them.", "structure": {"cell": {"a": 3.792, "c": 8.642}, "sites": [["Ta", "2a", 0, 0, 0], ["Ga", "2b", 0, 0, 0.5], ["Ga", "2c", 0, 0.5, 0.25], ["Al", "2d", 0, 0.5, 0.75]], "relaxed_in": "r²SCAN", "starting_structure": "a calculated one from the Alexandria database"}, "values": {"resistivity_300K_microohm_cm": 27, "resistivity_by_axis_300K_microohm_cm": {"a": 24, "c": 36}, "resistivity_rise_300K_percent_per_K": 0.38, "resistivity_77K_microohm_cm": 3.4, "resistivity_of_8nm_wire_along_best_of_three_axes_300K_microohm_cm": 90, "current_weighted_mean_free_path_300K_nm": 27, "drude_lifetime_300K_fs": 39, "electronic_thermal_conductivity_by_wiedemann_franz_300K_W_per_m_K": 27, "plasma_energy_eV": 2.2, "plasma_energy_by_axis_eV": {"a": 2.3, "c": 1.9}, "root_mean_square_fermi_speed_1e6_m_per_s": 0.41, "states_of_both_spins_at_fermi_level_per_eV_per_atom": 0.16, "electron_phonon_coupling_lambda": 0.12, "transport_electron_phonon_coupling": 0.12, "phonon_energy_below_which_half_of_the_transport_coupling_lies_meV": 21, "phonon_energy_below_which_half_of_the_resistivity_at_77K_lies_meV": 15}, "ground_state": {"method": "r²SCAN", "program": "dft", "energy_above_hull_meV_per_atom": 0, "magnetic_order": "none"}, "notes_on_the_results": {"notes": ["The density of states is averaged over much less than 0.1 eV, and a mean over that range differs from it.", "In μΩ cm, the resistivity is 1207 times the transport coupling, λ_tr, over the square of the plasma energy in eV, times 0.93 for how fully 300 K excites the phonons, and times 0.90 for the rest: the current favours the states that scatter least, and the bands change within kT of the Fermi level. The rise with temperature and the value at 77 K are by Ziman's formula, which at 77 K lay 10 to 80% above the full Boltzmann equation in our tests.", "The wire is a square one along b, the best of three directions at right angles, whose walls scatter every electron diffusely. Wires in other directions may differ: in our two tests on cubic metals, they gave up to 7% more in NiAl, and about twice as much in ReO₃.", "The mean free path isn't scaled to the converged plasma energy, and its convergence with the mesh for the Fermi surface wasn't checked. With an eighth of the points on the mesh for the Fermi surface, the resistivity comes out 3% higher, and changes by up to 4% along single directions, and the wire's differs by 1%. The full mesh's density of states is within 3% of the converged one. The phonons' own mesh wasn't refined. The phonons were calculated directly at none of the wavevectors that would double the primitive cell, so an instability there could be missed."]}, "run_times": {"this_property": ["r²SCAN single point (4 atoms, 147 k-points): 6 s on 4 vCPUs (Intel Xeon).", "r²SCAN relaxation (4 atoms, 600 k-points, 3 steps): 6 s on 4 vCPUs (Intel Xeon).", "r²SCAN relaxation (4 atoms, 3,888 k-points, 3 steps): 9 s on 16 vCPUs (Intel Xeon).", "r²SCAN DFPT electron–phonon coupling with its ground state, Boltzmann resistivity and Eliashberg equations (4 atoms, 9×9×9 k-mesh, 3×3×3 q-mesh, 22×22×22 fine k- and q-mesh): 7.1 min on 16 vCPUs (AMD EPYC).", "Together these used 2.0 vCPU-hours."]}}